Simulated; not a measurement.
{"formula": "NaDySe2", "space_group": "R-3m", "property": "surface energy and band edges", "of": {"face": "(1 0 -1 1)", "termination": "half a plane of Na, with Se at 0.86 Å beneath it as cut"}, "method": {"name": "r²SCAN+rVV10 on a slab, with HSE06 for the band edges that are marked so", "program": "our DFT code", "known_error": "In our tests on ten faces, ionisation energies were on average 0.4 eV off in HSE06 and 0.8 in r²SCAN, and up to 1.1 and 1.7 too low (MgO), and seven faces' affinities 0.3 and 0.4 eV off on average, and up to 0.9 and 1.2; the surface energy is untested."}, "notes": ["The cut leaves half of one plane on each side, and a face that ends in a whole plane can have very different values.", "The cut breaks 10.5 Na–Se (3.00 Å) and 7.0 Dy–Se (2.86 Å) bonds per nm², for the two new faces together.", "The band edges leave out the 4f levels of Dy, which may really lie in the gap and set the ionisation energy or the affinity.", "The slab is bare and stoichiometric. A learned potential (PET-OMat) chose its cut and starting positions, from which r²SCAN+rVV10 relaxed it, with its middle held. A reconstruction may have been missed.", "The remaining notes are on the crystal's structure and ground state.", "Dy is calculated as trivalent, with its 4f electrons held in the core, so their moment and levels are left out. Its PAW file is pslibrary's, regenerated with an added f projector that was set by agreement with VASP.", "The gap in r²SCAN+rVV10 is usually too narrow, but the 4f levels that are left out, above all Pr's and Tb's, can really lie inside a wide gap, and make the real one narrower still."], "values": {"surface_energy_J_per_m2": 0.8, "ionisation_energy_eV": 5.22, "electron_affinity_eV": 3.05, "ionisation_energy_hse06_eV": 5.46, "electron_affinity_hse06_eV": 2.84, "gap_at_face_eV": 2.17, "tensile_surface_stress_averaged_over_directions_N_per_m": 0.2, "outer_atoms_move_out_from_slab_middle_A": {"Na": -0.24}}, "structure": {"cell": {"a": 4.103, "c": 20.584}, "sites": [["Na", "3a", 0, 0, 0], ["Dy", "3b", 0, 0, 0.5], ["Se", "6c", 0, 0, 0.2442]], "relaxed_in": "r²SCAN+rVV10", "starting_structure": "a calculated one from the Materials Project", "slab": {"atoms": 48, "thickness_A": 21.0, "surface_cell": {"a": 7.26, "b": 8.21, "gamma": 73.6}}}, "ground_state": {"method": "r²SCAN+rVV10", "program": "our DFT code", "energy_above_hull_meV_per_atom": 0, "magnetic_order_without_4f_moments": "none"}, "run_times": {"this_property": ["The learned potential PET-OMat, first guess at the structure, which DFT may not use (4 atoms): 8 s on 4 vCPUs (AMD EPYC).", "The learned potential PET-OMat, screening and relaxations of candidate slabs, 3 runs (at most 128 atoms): from 22 s (1 face) to 3.0 min (13 faces) on 16 vCPUs (AMD EPYC), summing to 4.2 min.", "Our DFT code, r²SCAN+rVV10 relaxation in a fixed cell, 6 runs (cell with vacuum): from 11 s (16 atoms, 12 k-points, 5 steps) to 43 s (48 atoms, 6 k-points, 6 steps) on 16 vCPUs (AMD EPYC), summing to 2.1 min.", "Our DFT code, r²SCAN+rVV10 single point, 7 runs: from 6 s (8 atoms, 60 k-points) to 27 s (20 atoms, 15 k-points, cell with vacuum) on 4 vCPUs, summing to 1.9 min.", "Our DFT code, r²SCAN+rVV10 single point, 5 runs (cell with vacuum): from 11 s (32 atoms, 4 k-points) to 28 s (48 atoms, 9 k-points) on 16 vCPUs (AMD EPYC), summing to 82 s.", "Our DFT code, r²SCAN+rVV10 single point with band energies, 3 runs (cell with vacuum): from 26 s (28 atoms, 15 k-points, bands at 26 k-points) to 62 s (48 atoms, 9 k-points, bands at 20 k-points) on 16 vCPUs (AMD EPYC), summing to 1.9 min.", "Our DFT code, r²SCAN+rVV10 single point with band energies, 2 runs (4 atoms, bands at 1 k-point): 6 s (108 k-points) and 6 s (64 k-points) on 4 vCPUs (AMD EPYC).", "Our DFT code, HSE06 single point, 4 runs: from 13 s (4 atoms, 108 k-points) to 20 min (32 atoms, 4 k-points, cell with vacuum) on 16 vCPUs (AMD EPYC), summing to 26 min.", "Together these used 9.6 vCPU-hours.", "These runs were for 3 cuts of its faces together."]}}